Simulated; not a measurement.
{"formula": "SrAg2Se2", "space_group": "P-3m1", "property": "Seebeck coefficient against doping and temperature", "of": {"carriers": "holes"}, "method": {"name": "Boltzmann equation at a constant relaxation time, on r²SCAN's bands with spin–orbit coupling and without rVV10", "program": "The DFT code and BoltzTraP2 26.3.1", "known_error": "In our tests on 18 doped crystals with gaps under 1 eV in r²SCAN, it missed 76 measured coefficients by 24 μV/K in the median, and nine in ten by under 100."}, "notes": ["BoltzTraP2 interpolated the bands from 98 k-points that symmetry leaves distinct, and misses further points near the edges by about 2 meV.", "Each mass is that of one parabolic band with as many holes and the same conductivity or Seebeck coefficient.", "The values without an axis are for grains of all orientations side by side.", "While one sign of carrier conducts, the coefficient depends on how the relaxation time changes with energy, and not on its length. The second set of values has scattering in proportion to the density of states, which in doped crystals missed measurements by more, nearly always falling short, and sometimes had the wrong sign.", "Doping only moves the Fermi level in the static crystal's bands, which is crude at 10²¹ per cm³. Phonon drag and polarons are left out, and whether the crystal can be so doped or so heated isn't calculated.", "The remaining notes are on the crystal's structure and ground state.", "r²SCAN+rVV10 puts Cu's and Ag's filled d levels too high, so such a compound's gap is typically 0.6 to 1.1 eV too narrow, and can close."], "caution": "Some of these results are doubtful; see the notes after them.", "values": {"net_doping_per_cm3": [1e+18, 1e+19, 1e+20, 1e+21], "seebeck_coefficient_microvolt_per_K": {"300 K": [444, 264, 152, 64], "600 K": [628, 433, 257, 119], "900 K": [639, 516, 326, 161]}, "seebeck_coefficient_with_scattering_by_density_of_states_microvolt_per_K": {"300 K": [320, 136, 38, 32], "600 K": [472, 279, 123, 61], "900 K": [-121, 359, 196, 86]}, "seebeck_coefficient_by_axis_microvolt_per_K": {"a": {"300 K": [420, 239, 136, 68], "600 K": [612, 418, 250, 125], "900 K": [631, 515, 327, 167]}, "c": {"300 K": [520, 333, 178, 58], "600 K": [654, 457, 267, 110], "900 K": [651, 519, 325, 150]}}, "conductivity_over_relaxation_time_1e18_per_ohm_m_s": {"300 K": [0.038, 0.34, 2.6, 24], "600 K": [0.027, 0.26, 2.5, 24], "900 K": [0.026, 0.24, 2.4, 23]}, "conductivity_over_relaxation_time_by_axis_1e18_per_ohm_m_s": {"a": {"300 K": [0.043, 0.38, 2.4, 21], "600 K": [0.025, 0.25, 2.2, 21], "900 K": [0.024, 0.22, 2.2, 21]}, "c": {"300 K": [0.027, 0.28, 3.0, 30], "600 K": [0.03, 0.3, 3.0, 29], "900 K": [0.031, 0.29, 2.9, 28]}}, "undoped_seebeck_coefficient_microvolt_per_K": {"600 K": -591, "900 K": -388}, "undoped_seebeck_coefficient_with_scattering_by_density_of_states_microvolt_per_K": {"600 K": -792, "900 K": -526}, "undoped_seebeck_coefficient_by_axis_microvolt_per_K": {"a": {"600 K": -604, "900 K": -401}, "c": {"600 K": -566, "900 K": -364}}, "undoped_conductivity_over_relaxation_time_1e18_per_ohm_m_s": {"600 K": 0.00038, "900 K": 0.016}, "undoped_conductivity_over_relaxation_time_by_axis_1e18_per_ohm_m_s": {"a": {"600 K": 0.00038, "900 K": 0.016}, "c": {"600 K": 0.00039, "900 K": 0.017}}, "undoped_carriers_of_each_sign_per_cm3": {"600 K": 2000000000000000.0, "900 K": 9.2e+16}, "fermi_level_below_the_valence_band_top_eV": {"300 K": [-0.06, 0.0, 0.08, 0.25], "600 K": [-0.21, -0.09, 0.04, 0.23], "900 K": [-0.4, -0.22, -0.03, 0.21]}, "conductivity_mass_in_electron_masses": {"300 K": [0.75, 0.82, 1.1, 1.2], "600 K": [1.1, 1.1, 1.1, 1.2], "900 K": [1.1, 1.2, 1.2, 1.2]}, "seebeck_mass_in_electron_masses": {"300 K": [0.68, 0.76, 1.3, 2.2], "600 K": [1.4, 1.4, 1.7, 2.2], "900 K": [1.9, 1.9, 1.9, 2.2]}, "highest_power_factor_over_relaxation_time_1e10_W_per_m_K2_s": {"300 K": 9.6, "600 K": 33, "900 K": 60}, "doping_at_that_power_factor_per_cm3": {"300 K": 1e+21, "600 K": 1e+21, "900 K": 1e+21}, "seebeck_coefficient_at_that_power_factor_microvolt_per_K": {"300 K": 64, "600 K": 119, "900 K": 161}, "with_a_coefficient_of_at_least_100_microvolt_per_K": {"highest_power_factor_over_relaxation_time_1e10_W_per_m_K2_s": {"300 K": 8.3}, "doping_at_that_power_factor_per_cm3": {"300 K": 3e+20}, "seebeck_coefficient_at_that_power_factor_microvolt_per_K": {"300 K": 101}}, "gap_of_these_bands_eV": 0.93}, "structure": {"cell": {"a": 4.41, "c": 7.231}, "sites": [["Ag", "2d", "1/3", "2/3", 0.3822], ["Sr", "1a", 0, 0, 0], ["Se", "2d", "1/3", "2/3", 0.76]], "relaxed_in": "r²SCAN+rVV10", "starting_structure": "a calculated one, made by putting other elements into a structure from the Materials Project or the Crystallography Open Database and relaxing it with the learned potential PET-OMat"}, "ground_state": {"method": "r²SCAN+rVV10", "program": "dft", "energy_above_hull_meV_per_atom": 12, "magnetic_order": "none"}, "notes_on_the_results": {"notes": ["The undoped crystal's own electrons and holes change the coefficient by 10 μV/K or more up to 10¹⁸ per cm³ at 900 K, and the second set's often at heavier doping and lower temperature too. Those values hang on the gap, and on giving electrons and holes the same relaxation time. r²SCAN usually makes a gap too narrow. HSE06 gives these bands a gap of 1.39 eV.", "The bands have a gap of 0.93 eV, against a gap of 1.03 eV without spin–orbit coupling.", "Within 0.3 eV of their top, the valence bands have maxima at Γ (one valley) and at Γ (one valley, 0.10 eV lower).", "The undoped values hang on the gap, and the coefficient above all on the assumption that electrons and holes have the same relaxation time. At 600 and 900 K they hold only for a perfect crystal, since a real one's defects can outnumber so few carriers. At 300 K the gap is too wide for the sums to give them.", "The highest power factor is sought among the dopings of 10¹⁷ to 10²¹ per cm³ that give the coefficient the carriers' own sign, and leave the Fermi level within 0.5 eV of the gap. At 300, 600 and 900 K it is still rising at one of those limits. At 300 K its coefficient is under 100 μV/K in size, so the carriers' own conduction of heat would leave a poor thermoelectric."]}, "run_times": {"this_property": ["r²SCAN single point, 2 runs (5 atoms): 5 s (100 k-points) and 8 s (375 k-points) on 4 vCPUs (AMD EPYC).", "r²SCAN single point with band energies, 2 runs (5 atoms, 100 k-points): 6 s (bands at 3 k-points) and 12 s (bands at 68 k-points) on 4 vCPUs (AMD EPYC).", "r²SCAN+SOC single point with band energies, 3 runs (5 atoms, 100 k-points): from 5 s (bands at 3 k-points) to 17 s (bands at 44 k-points) on 4 vCPUs (AMD EPYC), summing to 29 s.", "r²SCAN+SOC single point with band energies (5 atoms, 100 k-points, bands at 60 k-points): 7 s on 16 vCPUs (AMD EPYC).", "BoltzTraP2, band interpolation and Boltzmann transport (5 atoms, 6 bands, 98 irreducible k-points): 11 s on 4 vCPUs (Intel Xeon).", "BoltzTraP2, band interpolation and search for valleys (5 atoms, 6 bands, 98 irreducible k-points): 11 s on 4 vCPUs (Intel Xeon).", "Together these used 7.3 vCPU-minutes."]}}